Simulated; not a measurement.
{"property": "capture of carriers at a defect's level", "host": "Hf₀.₅Zr₀.₅O₂ in hafnia's polar orthorhombic form, with Hf and Zr in alternate (001) planes", "formula": "HfZrO4", "space_group": "Pc", "defect": "Ga on a site of Hf next to Mg on a site of Hf", "symbol": "Ga_Hf–Mg_Hf", "level": "(-2/-3)", "series": ["Capture at the levels of Ga_Hf–Mg_Hf in Hf₀.₅Zr₀.₅O₂ in hafnia's polar orthorhombic form, with Hf and Zr in alternate (001) planes", "Capture at the (-2/-3) level of Ga_Hf in Hf₀.₅Zr₀.₅O₂ in hafnia's polar orthorhombic form, with Hf and Zr in alternate (001) planes, alone and with a neighbouring defect", "Capture at the (-2/-3) level of Mg_Hf in Hf₀.₅Zr₀.₅O₂ in hafnia's polar orthorhombic form, with Hf and Zr in alternate (001) planes, alone and with a neighbouring defect"], "method": "Every value is calculated by DFT, and not measured, in our plane-wave PAW DFT code. Each is under its method's name: the screened hybrid HSE06; DD-r²SCAN, which is r²SCAN with a share of 1/ε∞ = 0.205 of unscreened exact exchange; the middle-range hybrid HISS; or plain r²SCAN, whose gap is too narrow. The cell has 144 sites, on r²SCAN's lattice, with one mean-value k-point and smooth cutoffs centred on 510 eV (HSE06 and HISS) and 540 eV (DD-r²SCAN and r²SCAN). Each charge's start came from a search of many sites, shapes and spins in r²SCAN and HSE06, on an earlier build, or from further HSE06 relaxations that bettered it. HSE06 relaxed those starts. To find two states that a downhill path joins, one charge's structure is then given the other charge and relaxed. Each method relaxed both states at those spins, and followed each along the line through the minima, with closed shells kept unpolarised. Lower electronic states were searched for at both minima's structures, and not at the other points. The points take a looser SCF tolerance than the default, which moved a test's energy by under 0.2 meV. Where the carrier leaves its orbital on the defect, the difference of the two curves is extended as a straight line. Levels have Kumagai and Oba's correction (Phys. Rev. B 89, 195205), and count from that method's own band edges. The ions beyond the cell are added, as a second vibration that a point charge displaces, to the relaxation energies, Huang–Rhys factors, light, barriers and cross-sections. Cross-sections follow Alkauskas, Yan and Van de Walle (Phys. Rev. B 90, 075202), on each method's anharmonic curves. All take HSE06's electron–phonon coupling with the bands within 26 meV of the edge, uncorrected for the cell's charge, and a point charge's Sommerfeld factor at HSE06's harmonic mean mass. That analysis is by our own code. There is no spin–orbit coupling, dispersion term, vibrational entropy or narrowing of the gap by vibrations.", "lab_check": {"result": "This kind missed most of the marks that were set before it was compared with measurements. Only its levels passed. The figures are HSE06's, mostly for Si, Ge and GaN, and no gate oxide or silicon nitride was checked.", "levels": "Passed in HSE06 and DD-r²SCAN, and missed in the other two. 55 of 57 were found, and missed by 0.13 eV on average (10% of the gap), and by up to 0.67. DD-r²SCAN's missed by 0.13, HISS's by 0.18 and r²SCAN's by 0.28. Differences within a host missed by 0.14 eV, which is 90% of their mean size, though those over 0.2 eV had the right sign in 93% of pairs. The only three in oxides (Ga₂O₃ and ZnO) were all about 0.4 eV too shallow (34 to 71% of their depth). HSE06's gaps of GaN and AlN are 8% too narrow, and the other hybrids' 5 to 16% too wide. Oxides' gaps may be further off.", "relaxation_energies": "Missed. 20 were too large by 0.17 eV on average (53% of the measured mean), as an offset and not a factor, and the other hybrids' were larger still. In GaN about 0.07 eV of that comes from how the measured ones are defined. Changes within a host were good to 28%, and those over 0.1 eV had the right sign in 96% of pairs. Ten phonon energies were 37% too low, largely as they leave out the ions beyond the cell.", "light": "Missed. All 16 energies were too low, by 0.45 eV on average (17%; DD-r²SCAN's missed by 12% and HISS's by 11%) and by up to 1.3 in ZnO, though changes over 0.2 eV within a host all had the right sign. Ten widths in GaN were within 11% on average, but their order was unreliable.", "cross_sections": "Missed badly. 30 of 44 got a value. The 16 that release under three times their relaxation energy were off by a median factor of 10, and by up to 10⁵. The other 14 were off by a median factor of about 6,000, and by up to 10¹⁰ or more, nearly all too low, as were all 7 at attractive centres.", "barriers": "Missed. The cross-sections' own had a value for only 11, which missed by 0.02 eV on average, or as much as their size. Of the 16 classical barriers on the curves, 8 were under 0.1 eV, and the rest were 0.12 to 2.3 eV. So a high barrier or a small cross-section here doesn't show that the real capture is slow."}, "known_error": "A random sample, of 69 levels of 25 defects, was repeated in HSE06 in a cell about twice as large, at one k-point. In gaps over 2 eV the levels moved by 0.3% of the gap on average, the relaxation energies by 1.5% of their mean and the barriers by 5% of theirs. In narrower gaps those were 1.3%, 7% and 27%, the last mostly in a few cases. Cross-sections typically moved under twofold, but at worst by over 10⁵ (in Ge). By the later, fuller set of those repeats, about one in nine distances between the minima, and one in seven Huang–Rhys factors, moved by 10% or more. Searching 26 crossings in all coordinates changed their barriers by about 20% of their mean, and lowered 5 by over 0.1 eV. In a small cell, VASP's HSE06 repeated 172 sums of the two relaxation energies to 0.3% of their mean in the wider gaps, and to 0.5% in the narrower. In one more it ended in another electronic state, and was 55% higher. A barrier that rests on an extended curve is rough. Searching 61 defects again, with three times the random moves, found a lower state at 7 of their 183 stable charges (4%).", "definitions": "Q is the mass-weighted distance along the straight line from the higher charge's minimum (x = 0) to the lower's (x = 1). A charge's relaxation energy is its energy at the other's structure above its own minimum. Its phonon energy is from the cell's curvature along Q about that minimum, and its Huang–Rhys factor counts the phonons in its relaxation. A barrier on the curves is the least classical energy at which the two states meet, with the carrier at its band's edge. Tunnelling or a crossing off the line can make a real activation energy far lower, and a repulsive centre's field adds to it. Marcus's is (released − λ)²/4λ, for the mean relaxation energy λ, where the two are within twofold. A capture is inverted if it releases more than the final charge's relaxation energy. Light's energies are vertical ones, between the level and that band's edge. They're given where they lie in the gap and both charges keep the carrier on the defect, and don't show that it glows. A width is at half height, for a Gaussian. It takes one vibration along the line for all those in the cell, and so is narrower than they would give wherever soft and stiff ones both take part. A cross-section is for direct capture by many phonons alone, into one final structure, and is the coefficient over √(3kT/m), with the density-of-states mass. It leaves out capture through excited or hydrogen-like states, other vibrations, Auger capture and light, so a real one can be far larger. The carrier is taken to be in its band, though many oxides trap holes by themselves. A host's atom between the sites, with an empty site beside it, has sometimes just swung aside by about 1 Å, with its bonds whole. A small v is a vacancy.", "notes_with_values_in_HSE06_unless_they_name_another_method": ["In this host HSE06 traps a hole with no defect, about 0.35 eV from its band's edge. So a defect binds one only by as much as its level is deeper than that.", "Some of these results are doubtful; see the notes after them."], "band_gap_eV": {"HSE06": 5.62, "DD-r²SCAN": 6.33, "HISS": 6.49, "r²SCAN": 4.47}, "level_above_valence_band_eV": {"HSE06": 1.41, "DD-r²SCAN": 1.86, "HISS": 2.0, "r²SCAN": 0.73}, "distance_between_the_minima_u½Å": {"HSE06": 3.44, "DD-r²SCAN": 2.98, "HISS": 4.42, "r²SCAN": 3.4}, "longest_move_of_an_atom_Å": {"HSE06": 0.33, "DD-r²SCAN": 0.2, "HISS": 0.47, "r²SCAN": 0.35}, "part_of_each_relaxation_energy_from_ions_beyond_the_cell_eV": 0.29, "states": [{"charge": -2, "net_spin_μB": 1, "structure_in_HSE06": "One Mg lies on a 7-fold site of Hf, with 7 O at 2.01 to 2.58 Å. One Ga lies on a 7-fold site of Hf, with 6 O at 1.91 to 2.47 Å. Those two atoms are 3.88 Å apart.", "relaxation_is_a_rough_one_from_an_extended_curve_in": "r²SCAN", "relaxation_energy_eV": {"HSE06": 1.26, "DD-r²SCAN": 1.41, "HISS": 1.66, "r²SCAN": 1.07}, "phonon_energy_meV": {"HSE06": 29, "DD-r²SCAN": 33, "HISS": 30, "r²SCAN": 29}, "Huang_Rhys_factor": {"HSE06": 37.0, "DD-r²SCAN": 37.0, "HISS": 49.0, "r²SCAN": 31.0}}, {"charge": -3, "net_spin_μB": 0, "structure_in_HSE06": "One Mg lies on a 7-fold site of Hf, with 7 O at 2.05 to 2.56 Å. Those two atoms are 3.52 Å apart.", "relaxation_energy_eV": {"HSE06": 1.77, "DD-r²SCAN": 1.62, "HISS": 1.8, "r²SCAN": 1.31}, "phonon_energy_meV": {"HSE06": 38, "DD-r²SCAN": 39, "HISS": 30, "r²SCAN": 29}, "Huang_Rhys_factor": {"HSE06": 42.0, "DD-r²SCAN": 38.0, "HISS": 54.0, "r²SCAN": 39.0}}], "electron_capture": {"reaction": "Ga_Hf–Mg_Hf(-2) + e⁻ → Ga_Hf–Mg_Hf(-3)", "centre": "repulsive", "energy_released_eV": {"HSE06": 4.21, "DD-r²SCAN": 4.47, "HISS": 4.49, "r²SCAN": 3.74}, "Marcus's_barrier_eV": {"HSE06": 1.19, "DD-r²SCAN": 1.44, "HISS": 1.1, "r²SCAN": 1.37}, "emitted_light_eV": {"HSE06": 2.43, "DD-r²SCAN": 2.85, "HISS": 2.69, "r²SCAN": 2.43}, "its_width_at_0_K_eV": {"HSE06": 0.61, "DD-r²SCAN": 0.61, "HISS": 0.54, "r²SCAN": 0.52}, "absorbed_light_that_frees_the_carrier_eV": {"HSE06": 5.47, "DD-r²SCAN": 5.88, "HISS": 6.15}, "direct_multiphonon_cross_section_at_300_K_cm²": {"HSE06": "under 1e-24", "DD-r²SCAN": "under 1e-24"}, "in_HSE06": {"coupling_eV_per_u½Å": 0.013, "coupling_taken_at": "Ga_Hf–Mg_Hf(-2)", "Sommerfeld_factor_at_300_K": 0.0004}}, "hole_capture": {"reaction": "Ga_Hf–Mg_Hf(-3) + h⁺ → Ga_Hf–Mg_Hf(-2)", "centre": "attractive", "energy_released_eV": {"HSE06": 1.41, "DD-r²SCAN": 1.86, "HISS": 2.0, "r²SCAN": 0.73}, "barrier_rests_on_an_extended_curve_in": "HSE06, DD-r²SCAN, HISS and r²SCAN", "barrier_on_the_curves_eV": {"HSE06": 0.0, "DD-r²SCAN": 0.03, "HISS": 0.03, "r²SCAN": 0.03}, "Marcus's_barrier_eV": {"HSE06": 0.0, "DD-r²SCAN": 0.02, "HISS": 0.01, "r²SCAN": 0.04}, "emitted_light_eV": {"HSE06": 0.15, "DD-r²SCAN": 0.45, "HISS": 0.35}, "absorbed_light_that_frees_the_carrier_eV": {"HSE06": 3.19, "DD-r²SCAN": 3.48, "HISS": 3.8, "r²SCAN": 2.03}, "doubts_on_the_cross_section": "A value over 1.7e-14 cm² passes what s-wave scattering allows at 300 K, so it only shows that the capture is very fast.", "direct_multiphonon_cross_section_at_300_K_cm²": {"HSE06": 5.2e-12, "DD-r²SCAN": 1.6e-12}, "its_range_among_the_hybrids_in_decades": 0.5, "in_HSE06": {"coupling_eV_per_u½Å": 0.071, "coupling_taken_at": "Ga_Hf–Mg_Hf(-2)", "Sommerfeld_factor_at_300_K": 27.0, "coefficient_at_300_K_cm³_per_s": 3.8e-05, "cross_section_cm²": {"150 K": 1.1e-11, "450 K": 3.1e-12}, "its_activation_energy_near_300_K_eV": -0.03}}, "agreement_between_methods": {"the_level_lies": {"in the gap's lower half": "HSE06, DD-r²SCAN, HISS and r²SCAN"}, "the_lower_barrier_on_the_curves_is": {"the hole's": "HSE06, DD-r²SCAN, HISS and r²SCAN"}, "the_electron's_capture_is": {"inverted": "HSE06, DD-r²SCAN, HISS and r²SCAN"}, "the_hole's_capture_is": {"inverted": "HSE06, DD-r²SCAN and HISS", "not inverted": "r²SCAN"}, "range_of_λ_among_the_hybrids_as_percent_of_its_mean": 14}, "atoms_in_HSE06": {"orbital_that_takes_the_carrier": "By Löwdin's projections at x = 0.5 and one k-point, which can make like atoms differ, it has 65% on O5 (mostly p), 11% on O9 (mostly p) and 8% on O1 (mostly p), and 2% on the half of the atoms that is furthest from the defect.", "bonds_and_near_distances_that_change_most_Å_from_-2_to_-3": ["O5–Ga1 2.469 → 1.964", "O13–Zr1 2.290 → 2.509", "O4–Ga1 2.004 → 2.199", "Hf1–O4 2.402 → 2.249", "Zr1–O5 2.147 → 2.009", "O7–Mg1 2.108 → 2.243"], "columns": "atom | place at x = 0, in Å from the defect's middle | move to x = 1, in Å | moments at x = 0 and 1, in μB | Bader charges likewise", "nearest_atoms": ["Mg1 | 1.37 -1.37 -0.01 | -0.07 0.16 -0.04 | 0.01 0.00 | 1.77 1.77", "Ga1 | -1.37 1.37 0.01 | 0.14 -0.14 -0.02 | 0.01 0.00 | 2.02 2.02", "O1 | -2.15 -0.14 -0.87 | -0.14 -0.04 0.01 | 0.05 0.00 | -1.35 -1.37", "O2 | -2.71 2.38 1.00 | 0.04 -0.03 -0.03 | 0.00 0.00 | -1.37 -1.36", "O3 | -0.82 0.42 1.63 | -0.02 -0.01 0.09 | 0.00 0.00 | -1.35 -1.35", "O4 | -0.46 2.55 -1.34 | 0.07 0.20 -0.02 | 0.01 0.00 | -1.37 -1.38", "O5 | 0.56 0.18 -0.98 | -0.25 0.20 0.10 | 0.75 0.00 | -0.91 -1.39", "O6 | -0.12 -2.31 1.09 | -0.02 0.03 -0.01 | 0.00 0.00 | -1.41 -1.41", "O7 | 2.56 -2.69 1.14 | -0.01 0.02 -0.02 | 0.00 0.00 | -1.41 -1.40", "O8 | 1.84 -0.28 1.75 | 0.00 0.01 -0.01 | 0.00 0.00 | -1.39 -1.39", "O9 | 2.94 -0.19 -0.96 | 0.06 -0.03 0.01 | 0.13 0.00 | -1.33 -1.40", "O10 | 2.36 -2.69 -1.46 | 0.00 0.00 -0.01 | 0.00 0.00 | -1.42 -1.42", "O11 | -0.08 2.79 1.15 | 0.02 -0.03 -0.01 | 0.00 0.00 | -1.37 -1.37", "O12 | -0.43 -2.42 -1.52 | 0.00 0.02 0.01 | 0.00 0.00 | -1.36 -1.37", "Hf1 | 1.23 3.75 -0.14 | -0.01 0.00 -0.03 | 0.00 0.00 | 2.77 2.77", "Zr1 | 0.94 1.39 -2.71 | -0.07 -0.07 0.15 | 0.01 0.00 | 2.73 2.72", "O13 | 2.54 2.42 -3.98 | 0.04 0.03 -0.02 | 0.00 0.00 | -1.39 -1.39"]}, "curves_in_HSE06": {"columns": "x | Q in u½Å | the cell's energy in eV above its own minimum, of Ga_Hf–Mg_Hf(-2) | of Ga_Hf–Mg_Hf(-3). Brackets mark a point that the curve leaves out, as one charge's electrons are changing their state there or before it, and a dash one that wasn't obtained.", "points": ["-1.34 | -4.61 | 2.614 | 7.259", "-1.01 | -3.47 | 1.415 | 5.410", "-0.68 | -2.35 | 0.619 | 3.871", "-0.36 | -1.22 | 0.159 | 2.593", "0.00 | 0.00 | 0.000 | 1.488", "0.25 | 0.86 | 0.071 | 0.883", "0.50 | 1.72 | 0.271 | 0.420", "0.75 | 2.58 | 0.586 | 0.115", "1.00 | 3.44 | (0.972) | 0.000", "1.28 | 4.42 | (1.305) | 0.190", "1.49 | 5.13 | – | 0.647", "1.69 | 5.80 | – | 1.456", "1.86 | 6.42 | – | 2.668"]}, "host_crystal": {"primitive_cell_Å": ["0.0000 5.0511 0.0000", "-0.0077 0.0000 5.0781", "5.2654 0.0000 -0.0080"], "supercell_matrix": [[-2, 1, -1], [1, -2, -1], [-1, -2, 1]], "nearest_image_Å": 12.5, "means_over_directions_in_r²SCAN": {"optical_permittivity": 4.88, "static_permittivity": 23.6, "mean_longitudinal_optical_phonon_meV": 83}, "masses_of_one_band_and_valley_in_HSE06": {"electron": {"density_of_states": 1.8, "harmonic_mean": 1.8}, "hole": {"density_of_states": 2.5, "harmonic_mean": 1.7}}}, "notes_on_the_results": {"notes_with_values_in_HSE06_unless_they_name_another_method": ["Ga_Hf–Mg_Hf(-2) is never the lowest charge (a negative U), by at least 0.47 eV: -1 and -3 are equal at 1.88 eV from the valence band's edge.", "In the search for starts this pair at -3 lay above its separated parts at every Fermi level, so there it isn't bound, and would last only while they can't move.", "In HSE06 and DD-r²SCAN the carrier changes its orbital on the defect between the minima. The curves keep to one orbital, so barriers beyond that change are less sure.", "In HISS and r²SCAN an atom ended over 0.25 Å from its start, so the values are for another structure than HSE06's."]}, "run_times": ["HSE06 relaxation and search for lower electronic states in our DFT code, 3 runs (144 atoms): 27 to 49 s each on one H100.", "HSE06 in our DFT code: both charges' relaxations, the points of both curves, and the searches for lower electronic states (144 atoms): 224 s on one H100.", "HSE06 relaxation of the perfect supercell, and band edges in the primitive cell, in our DFT code (144 atoms): 24 s on one H200.", "HSE06 electron–phonon couplings with the band edges in our DFT code (144 atoms): 156 s on one H100.", "DD-r²SCAN in our DFT code: both charges' relaxations, the points of both curves, and the searches for lower electronic states (144 atoms): 275 s on one H100.", "DD-r²SCAN relaxation of the perfect supercell, and band edges in the primitive cell, in our DFT code (144 atoms): 24 s on one H200.", "HISS in our DFT code: both charges' relaxations, the points of both curves, and the searches for lower electronic states (144 atoms): 377 s on one H100.", "HISS relaxation of the perfect supercell, and band edges in the primitive cell, in our DFT code (144 atoms): 34 s on one H200.", "r²SCAN in our DFT code: both charges' relaxations, the points of both curves, and the searches for lower electronic states (144 atoms): 1,295 s on 32 vCPUs (AMD EPYC 9755).", "r²SCAN relaxation of the perfect supercell, and band edges in the primitive cell, in our DFT code (144 atoms): 17 s on 32 vCPUs (AMD EPYC)."]}